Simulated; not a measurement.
{"formula": "Hf3FeC", "space_group": "Cmcm", "property": "magnetic ground state among collinear orders", "method": {"name": "r²SCAN", "program": "dft", "known_error": "On metals of V to Ni other than oxides and halides in our tests, it told rightly whether a magnet has a net moment or is an antiferromagnet in 82 of 96, made strong magnets' net moments 14% too large on average, and gave moments to 13 of 22 that have no magnetic order. Its competing phases and elements may have used any of our builds. Put on one zero, their energies agreed within 0.13 meV per atom in nine of ten, but about one magnetic run in fifty ended in another state."}, "notes": ["The moments are spins alone, and a site's is that within a sphere whose radius is about 0.4 of its atom's shortest bond.", "A label such as Hf1 counts that element's sites, in the structure's order.", "The values with spin–orbit coupling rest on a further run, with no atom moved and the spins started along c. All the others leave it out.", "r²SCAN puts the magnetic metals Cr, Fe and Co too low in energy beside many of their compounds, so one that has been made can seem unstable, most of all where that element is among its competing phases.", "Plain r²SCAN's moments in the antiferromagnetic metals that we tested were about right where the measured ones are large, but 1 to 2 μB too high where those are about 2 μB or less. Plain r²SCAN also gives moments, small or large, to many metals that have no magnetic order."], "caution": "Some of these results are doubtful; see the notes after them.", "structure": {"cell": {"a": 3.277, "b": 11.444, "c": 8.752}, "sites": [["Hf", "4c", 0, 0.0588, 0.25], ["Hf", "8f", 0, 0.3686, 0.0574], ["Fe", "4c", 0, 0.7422, 0.25], ["C", "4a", 0, 0, 0]], "relaxed_in": "r²SCAN", "starting_structure": "a calculated one from the Open Quantum Materials Database"}, "values": {"magnetic_order": "antiferromagnetic", "kind_of_order_is_decided_in_this_method": true, "net_moment_μB_per_formula_unit": 0.0, "site_moments_μB": {"Hf1": [0.12, -0.12], "Hf2": [0.03, -0.03], "Fe": [2.37, -2.37]}, "with_spin_orbit": {"sizes_of_spin_moments_μB": {"Fe": 2.36}}, "without_it_on_the_same_k_points": {"sizes_of_spin_moments_μB": {"Fe": 2.36}}, "list_of_orders": [{"order": "the ground state's order (spins opposed in none of the Fe–Fe pairs at 3.28 Å, all at 4.68 Å, none at 5.95 Å and all at 7.06 Å)", "energy_meV_per_magnetic_atom": -96}, {"order": "spins opposed in none of the Fe–Fe pairs at 3.28 Å, all at 4.68 Å, all at 5.95 Å and none at 7.06 Å", "energy_meV_per_magnetic_atom": -61}, {"order": "spins opposed in none of the Fe–Fe pairs at 3.28 Å, none at 4.68 Å, all at 5.95 Å and all at 7.06 Å", "energy_meV_per_magnetic_atom": -21}, {"order": "spins opposed in all of the Fe–Fe pairs at 3.28 Å, half at 4.68 Å, half at 5.95 Å and all at 7.06 Å", "energy_meV_per_magnetic_atom": -20}, {"order": "parallel spins", "energy_meV_per_magnetic_atom": 0}]}, "ground_state": {"method": "r²SCAN", "program": "dft", "energy_above_hull_meV_per_atom": 112}, "notes_on_the_results": {"notes": ["By their coarse meshes of k-points, the list's energies can be several meV off.", "Spins are parallel out to 3.28 Å, and opposed in all of the Fe–Fe pairs at 4.68 Å and in none at 5.95 Å. The spins form alternating (001) layers, 4.4 Å apart.", "This is the lowest state found from 24 collinear starts. The list's distances and energies, per Fe, are from rougher runs with fewer k-points, on one structure close to the final one. With the two compared states relaxed and with the full k-points, this state lies 94 meV per Fe below parallel spins. The list leaves out further states, from −19.9 up."]}}